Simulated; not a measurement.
{"formula": "Mg3RhGa3", "space_group": "C2/m", "property": "orbital make-up of the electronic states", "method": {"name": "r²SCAN, with Löwdin's projections of the states", "program": "our DFT code", "known_error": "In our tests on 61 crystals, our DFT code and VASP agreed within 0.05 eV on a centre and 1 point on a share nine times in ten, but another choice of orbitals often changes a share by 10 to 60% of itself, and typically moves a centre by 0.1 eV, or by 0.3 for an early metal's d and 0.7 for a metal's p."}, "notes": ["Our DFT code projects the states on free atoms' orbitals, made orthogonal by Löwdin's method, and our own script averages over energy, so counts and shares are approximate.", "A shell's centre is the mean energy of the middle 80% of its filled states, over all its element's atoms, and its marks are the means around their 10% and 90% points. Its count includes its share of the bonds, so a formally empty shell has one too.", "Energies are from the Fermi level, and states are counted down to −12 eV, or −17 for Ga 4s and Ga 4p. A shell may have gaps between its marks, so its centre is a mean and needn't be a level. Weight in a distant band can pull a mark far out, and the centre too.", "Densities of states are of both spins, and are converged to about 5%, except beside narrow peaks and in dips. Those at the Fermi level are averaged over about 0.1 eV, so beside a steep edge they take in its tail.", "The rest of the states lies in shells that aren't named, such as most elements' outer s, or in no orbital, as between the atoms. Most metals' empty p shells aren't projected on, so their neighbours' counts and shares take in part of that weight."], "structure": {"cell": {"a": 10.024, "b": 3.687, "c": 14.425, "beta": 106.69}, "sites": [["Mg", "4i", 0.0091, 0, 0.375], ["Mg", "4i", 0.1186, 0, 0.9216], ["Mg", "4i", 0.2513, 0, 0.2413], ["Rh", "4i", 0.2753, 0, 0.6224], ["Ga", "4i", 0.3566, 0, 0.4699], ["Ga", "4i", 0.3917, 0, 0.9238], ["Ga", "4i", 0.4765, 0, 0.7729]], "relaxed_in": "r²SCAN", "starting_structure": "a calculated one from the Alexandria database"}, "values": {"filled_shells": {"Rh 4d": {"electrons_per_atom": 8.7, "centre_eV": -2.55, "lower_mark_eV": -4.2, "upper_mark_eV": -1.2}, "Ga 4s": {"electrons_per_atom": 1.4, "centre_eV": -6.44, "lower_mark_eV": -9.1, "upper_mark_eV": -2.1}, "Ga 4p": {"electrons_per_atom": 2.7, "centre_eV": -2.97, "lower_mark_eV": -6.7, "upper_mark_eV": -0.6}}, "states_at_the_fermi_level_per_eV_per_atom": 0.34, "mean_states_per_eV_per_atom_in_ranges_from_the_fermi_level": {"−1.5 to 0 eV": 0.43, "−0.3 to 0 eV": 0.35, "0 to 0.3 eV": 0.33, "0 to 1.5 eV": 0.3}, "shares_at_the_fermi_level_percent": {"Ga 4p": 58, "Rh 4d": 17, "Ga 4s": 8, "the rest": 17}, "states_at_the_fermi_level_per_eV_per_atom_of_its_element": {"Rh 4d": 0.41, "Ga 4s": 0.059, "Ga 4p": 0.46}}, "ground_state": {"method": "r²SCAN", "program": "our DFT code", "energy_above_hull_meV_per_atom": 55, "magnetic_order": "none"}, "notes_on_the_results": {"notes": ["Within 1.5 eV of the Fermi level the density of states, per eV and atom and averaged over about 0.1 eV, is highest (0.56) at −1.35 eV. Within 1.5 eV of the Fermi level it is lowest (0.28) at +1.00 eV."]}, "run_times": {"this_property": ["Our DFT code, r²SCAN single point with density of states (14 atoms, 10×10×10 k-mesh, 19×19×19 k-mesh for the density of states): 2.9 min on 16 vCPUs (AMD EPYC)."]}}